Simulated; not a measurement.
{"formula": "Li3Ba2MgBi4", "space_group": "P-4m2", "property": "orbital make-up of the electronic states", "method": {"name": "r²SCAN+rVV10, with Löwdin's projections of the states", "program": "our DFT code", "known_error": "In our tests on 61 crystals, our DFT code and VASP agreed within 0.05 eV on a centre and 1 point on a share nine times in ten, but another choice of orbitals often changes a share by 10 to 60% of itself, and typically moves a centre by 0.1 eV, or by 0.3 for an early metal's d and 0.7 for a metal's p."}, "notes": ["Our DFT code projects the states on free atoms' orbitals, made orthogonal by Löwdin's method, and our own script averages over energy, so counts and shares are approximate.", "A shell's centre is the mean energy of the middle 80% of its filled states, over all its element's atoms, and its marks are the means around their 10% and 90% points. Its count includes its share of the bonds, so a formally empty shell has one too.", "Energies are from the Fermi level, and states are counted down to −17 eV. A shell may have gaps between its marks, so its centre is a mean and needn't be a level. Weight in a distant band can pull a mark far out, and the centre too.", "Densities of states are of both spins, and are converged to about 5%, except beside narrow peaks and in dips. Those at the Fermi level are averaged over about 0.1 eV, so beside a steep edge they take in its tail.", "The rest of the states lies in shells that aren't named, such as most elements' outer s, or in no orbital, as between the atoms. Most metals' empty p shells aren't projected on, so their neighbours' counts and shares take in part of that weight.", "The empty d shell of Ba is projected on for the shares, and not for the counts.", "The d shell of Ba is wide enough to take in part of the neighbours' states, so its weight at the Fermi level can be too high.", "These states are calculated without spin–orbit coupling, which would split Ba 5p and Bi 6p."], "values": {"filled_shells": {"Ba 5p": {"electrons_per_atom": 6.0, "centre_eV": -14.13, "lower_mark_eV": -14.2, "upper_mark_eV": -13.9}, "Bi 6s": {"electrons_per_atom": 1.8, "centre_eV": -10.67, "lower_mark_eV": -11.6, "upper_mark_eV": -8.6}, "Bi 6p": {"electrons_per_atom": 4.5, "centre_eV": -2.17, "lower_mark_eV": -3.8, "upper_mark_eV": -0.9}}, "states_at_the_fermi_level_per_eV_per_atom": 0.081, "mean_states_per_eV_per_atom_in_ranges_from_the_fermi_level": {"−1.5 to 0 eV": 0.37, "−0.3 to 0 eV": 0.088, "0 to 0.3 eV": 0.085, "0 to 1.5 eV": 0.15}, "shares_at_the_fermi_level_percent": {"Bi 6p": 77, "Ba 5d": 10, "Bi 6s": 7, "the rest": 6}, "states_at_the_fermi_level_per_eV_per_atom_of_its_element": {"Ba 5d": 0.04, "Bi 6s": 0.013, "Bi 6p": 0.16}}, "structure": {"cell": {"a": 4.884, "c": 11.929}, "sites": [["Li", "1a", 0, 0, 0], ["Li", "2g", 0, 0.5, 0.3707], ["Ba", "2g", 0, 0.5, 0.7432], ["Mg", "1b", 0.5, 0.5, 0], ["Bi", "1c", 0.5, 0.5, 0.5], ["Bi", "1d", 0, 0, 0.5], ["Bi", "2g", 0, 0.5, 0.1387]], "relaxed_in": "r²SCAN+rVV10", "starting_structure": "a calculated one from the Alexandria database"}, "ground_state": {"method": "r²SCAN+rVV10", "program": "our DFT code", "energy_above_hull_meV_per_atom": 0, "magnetic_order": "none"}, "notes_on_the_results": {"notes": ["Within 1.5 eV of the Fermi level the density of states, per eV and atom and averaged over about 0.1 eV, is highest (0.79) at the lower end of that range. Within 1.5 eV of the Fermi level it is lowest (0.081) at the Fermi level."]}, "run_times": {"this_property": ["Our DFT code, r²SCAN+rVV10 single point with density of states, 2 runs (10 atoms, 147 k-points, 1,176-point k-mesh for the density of states): 47 to 64 s each on 16 vCPUs (Intel Xeon).", "Of these, the runs added for the analysis of the shells (methods run: r²SCAN+rVV10) used 17 vCPU-minutes.", "Of these, the runs added for the analysis of the Fermi level (methods run: r²SCAN+rVV10) used 13 vCPU-minutes.", "A calculation may also rest on runs that weren't added for it."]}}